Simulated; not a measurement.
{"formula": "Tb2O2(CO3)", "space_group": "Cmcm", "property": "band gap", "method": {"name": "HSE06, without phonons or spin–orbit coupling", "program": "our DFT code", "known_error": "In our tests on crystals other than halides to which it gave 4 to 6 eV, HSE06 missed 14 measured band gaps by 0.4 eV on average, nearly always too narrow, and 28 edges of absorption by as much, either way."}, "notes": ["HSE06's band edges were sought on its k-mesh, at points where the ground state's bands lie at or near their edges, and where its own levels pointed to a narrower gap. So a place that symmetry doesn't fix is usually taken from those bands, and is only rough.", "Real 4f levels can lie within the gap, and absorb light below it.", "Coordinates of k are in the reciprocal axes of the conventional cell.", "The remaining notes are on the crystal's structure and ground state.", "Tb is calculated as trivalent, with its 4f electrons held in the core, so their moment and levels are left out. Its PAW file is pslibrary's, regenerated with an added f projector that was set by agreement with VASP."], "values": {"band_gap_eV": 5.96, "gap_type": "direct", "valence_top_at": "near k = (0.3, 1, 0)", "conduction_bottom_at": "near k = (0.3, 1, 0)", "least_direct_gap_eV": 5.96}, "structure": {"cell": {"a": 3.782, "b": 6.843, "c": 15.143}, "sites": [["Tb", "8f", 0, 0.165, 0.0936], ["C", "4c", 0, 0.4272, 0.25], ["O", "4c", 0, 0.242, 0.25], ["O", "8f", 0, 0.1636, 0.5577], ["O", "8f", 0, 0.4845, 0.6748]], "relaxed_in": "r²SCAN", "starting_structure": "a calculated one, made by putting other elements into a structure from the Materials Project or the Crystallography Open Database and relaxing it with the learned potential PET-OMat"}, "ground_state": {"method": "r²SCAN", "program": "our DFT code", "energy_above_hull_meV_per_atom": 0, "band_gap_eV": 4.79, "magnetic_order_without_4f_moments": "none"}, "notes_on_the_results": {"notes": ["The remaining notes are on the crystal's structure and ground state.", "Tb's filled 4f level can really lie above the anions' bands, and narrow the gap greatly. Tb₂O₃'s measured optical gap is 3.8 eV (quoted by Gillen et al., arXiv:1208.0503), while in our test HSE06 gave 5.1 with Tb's 4f shell frozen."]}, "run_times": {"this_property": ["Our DFT code, HSE06 single point with band energies (16 atoms, 30 k-points, bands at 7 k-points): 92 s on 16 vCPUs (Intel Xeon)."]}}